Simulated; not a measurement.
{"formula": "C10H10CdCl4N2", "space_group": "C2/c", "property": "electric field gradients and quadrupole couplings", "method": {"name": "r²SCAN+rVV10", "program": "dft", "known_error": "In our tests on 74 crystals, 83 quadrupole couplings of various elements lay typically 10% from the measured ones, and within 25% four times in five, though small ones can be far off."}, "notes": ["The gradients are for atoms at rest. Vzz is the tensor's principal value of largest size. A coupling is the size of eQVzz/h, for the isotope's tabulated quadrupole moment Q (Stone, IAEA, INDC(NDS)-0833, 2021). A site's number counts its element's sites in the structure's order.", "Our tests had no ²H, and no ¹⁴N in a molecule. Where water or a CH₃, NH₃ or NH₄ group turns, a measured coupling is an average, and can be far smaller.", "The remaining notes are on the crystal's structure and ground state.", "The gap in r²SCAN+rVV10 is typically 20 to 30% too narrow, by our tests."], "caution": "Some of these results are doubtful; see the notes after them.", "structure": {"cell": {"a": 15.44, "b": 12.705, "c": 6.924, "beta": 114.17}, "sites": [["N", "8f", 0.2287, 0.0864, 0.1436], ["H", "8f", 0.0485, 0.2494, 0.9065], ["H", "8f", 0.0755, 0.0857, 0.3244], ["H", "8f", 0.2131, 0.2446, 0.1868], ["H", "8f", 0.2031, 0.411, 0.74], ["H", "8f", 0.2399, 0.0732, 0.6016], ["Cd", "4e", 0, 0.4162, 0.25], ["C", "8f", 0.0481, 0.0825, 0.8351], ["C", "8f", 0.0875, 0.1762, 0.94], ["C", "8f", 0.1021, 0.0098, 0.3954], ["C", "8f", 0.1785, 0.1759, 0.0959], ["C", "8f", 0.1933, 0.0056, 0.5496], ["Cl", "8f", 0.1053, 0.4389, 0.0258], ["Cl", "8f", 0.1153, 0.2768, 0.4924]], "relaxed_in": "r²SCAN+rVV10", "starting_structure": "a measured one from the Crystallography Open Database"}, "values": {"sites": {"N": {"Vzz_1e21_V_per_m2": 1.62, "asymmetry": 0.13, "isotope": "14N", "quadrupole_coupling_size_MHz": 0.801, "highest_NQR_line_MHz": 0.627}, "H1": {"Vzz_1e21_V_per_m2": 2.76, "asymmetry": 0.07, "isotope": "2H", "quadrupole_coupling_size_MHz": 0.191, "highest_NQR_line_MHz": 0.146}, "H2": {"Vzz_1e21_V_per_m2": 2.74, "asymmetry": 0.06, "isotope": "2H", "quadrupole_coupling_size_MHz": 0.189, "highest_NQR_line_MHz": 0.145}, "H3": {"Vzz_1e21_V_per_m2": 2.78, "asymmetry": 0.05, "isotope": "2H", "quadrupole_coupling_size_MHz": 0.192, "highest_NQR_line_MHz": 0.147}, "H4": {"Vzz_1e21_V_per_m2": 2.82, "asymmetry": 0.1, "isotope": "2H", "quadrupole_coupling_size_MHz": 0.195, "highest_NQR_line_MHz": 0.151}, "H5": {"Vzz_1e21_V_per_m2": 2.72, "asymmetry": 0.06, "isotope": "2H", "quadrupole_coupling_size_MHz": 0.188, "highest_NQR_line_MHz": 0.144}, "Cd": {"Vzz_1e21_V_per_m2": 3.08, "asymmetry": 0.54}, "C1": {"Vzz_1e21_V_per_m2": 3.57, "asymmetry": 0.3}, "C2": {"Vzz_1e21_V_per_m2": 3.62, "asymmetry": 0.33}, "C3": {"Vzz_1e21_V_per_m2": 3.09, "asymmetry": 0.23}, "C4": {"Vzz_1e21_V_per_m2": -3.68, "asymmetry": 0.8}, "C5": {"Vzz_1e21_V_per_m2": -3.49, "asymmetry": 0.74}, "Cl1": {"Vzz_1e21_V_per_m2": -5.1, "asymmetry": 0.78, "Vzz_axis": "towards a neighbouring H", "isotope": "35Cl", "quadrupole_coupling_size_MHz": 10.1, "highest_NQR_line_MHz": 5.53}, "Cl2": {"Vzz_1e21_V_per_m2": 6.73, "asymmetry": 0.2, "Vzz_axis": "towards a neighbouring Cd", "isotope": "35Cl", "quadrupole_coupling_size_MHz": 13.3, "highest_NQR_line_MHz": 6.7}}}, "ground_state": {"method": "r²SCAN+rVV10", "program": "dft", "energy_above_hull_meV_per_atom": 182, "magnetic_order": "none"}, "notes_on_the_results": {"notes": ["By Löwdin's projections, Cl1's p orbital along the axis of Vzz holds 1.94 electrons, and the two across it 1.89 each on average; Cl2's p orbital along the axis of Vzz holds 1.85 electrons, and the two across it 1.94 each on average. These counts move charge from anions to cations, so they compare only between sites with like neighbours, and to about 0.03 electron. In our tests an imbalance of under 0.2 electron followed the gradient poorly.", "Where the asymmetry is near 1, Vzz's sign and axis say little."]}, "run_times": {"this_property": ["r²SCAN+rVV10 single point with electric field gradients (54 atoms, 75 k-points): 22 s on 16 vCPUs (AMD EPYC).", "r²SCAN+rVV10 single point (54 atoms, 75 k-points): 45 s on 16 vCPUs (AMD EPYC).", "Together these used 18 vCPU-minutes."]}}